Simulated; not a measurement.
{"formula": "Y3Ni2Ga4", "space_group": "C2/m", "property": "Bader charges", "method": {"name": "r²SCAN, with Bader's analysis of the density", "program": "our DFT code", "known_error": "In our tests on over 100 crystals, our DFT code's and VASP's mean charges of an element differed by 0.01 e in the median, and by about 0.3 e at most, in perchlorates, where our DFT code's match a calculation with all the electrons."}, "notes": ["Sites are numbered by element in the order of the structure's list, and are given only where an element's atoms differ by 0.05 e or more.", "A Bader charge is not an oxidation state: in a salt it's usually smaller, and in an alloy it also counts how the atoms share the space.", "Our own script averages the atoms' charges, and gives any maximum of the density on a bond between two like atoms of a non-metal or metalloid to those atoms.", "Electrons between the atoms, as in an electride, count as an atom's unless the density has a maximum there."], "structure": {"cell": {"a": 10.406, "b": 4.245, "c": 8.3, "beta": 111.39}, "sites": [["Y", "2a", 0, 0, 0], ["Y", "4i", 0.3227, 0, 0.3562], ["Ni", "4i", 0.4005, 0, 0.7317], ["Ga", "4i", 0.0308, 0, 0.361], ["Ga", "4i", 0.2668, 0, 0.9195]], "relaxed_in": "r²SCAN", "starting_structure": "a calculated one from the Alexandria database"}, "values": {"mean_charges_e": {"Y": 1.65, "Ni": -0.96, "Ga": -0.76}, "charges_of_unlike_sites_e": {"Ga1": -0.8, "Ga2": -0.71}, "mean_basin_volumes_Å3": {"Y": 15.6, "Ni": 19.4, "Ga": 21.3}}, "ground_state": {"method": "r²SCAN", "program": "our DFT code", "energy_above_hull_meV_per_atom": 26, "magnetic_order": "none"}, "run_times": {"this_property": ["Our DFT code, r²SCAN single point with Bader charges (9 atoms, 576 k-points): 17 s on 16 vCPUs (AMD EPYC)."]}}